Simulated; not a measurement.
{"formula": "CaMgIn2", "space_group": "Fm-3m", "property": "Bader charges", "method": {"name": "r²SCAN, with Bader's analysis of the density", "program": "our DFT code", "known_error": "In our tests on over 100 crystals, our DFT code's and VASP's mean charges of an element differed by 0.01 e in the median, and by about 0.3 e at most, in perchlorates, where our DFT code's match a calculation with all the electrons."}, "notes": ["A Bader charge is not an oxidation state: in a salt it's usually smaller, and in an alloy it also counts how the atoms share the space.", "Our own script averages the atoms' charges, and gives any maximum of the density on a bond between two like atoms of a non-metal or metalloid to those atoms.", "Electrons between the atoms, as in an electride, count as an atom's unless the density has a maximum there."], "structure": {"cell": {"a": 7.384}, "sites": [["Ca", "4a", 0, 0, 0], ["Mg", "4b", 0.5, 0.5, 0.5], ["In", "8c", 0.25, 0.25, 0.25]], "relaxed_in": "r²SCAN", "starting_structure": "a calculated one from the Alexandria database"}, "values": {"mean_charges_e": {"Ca": 1.28, "Mg": 1.42, "In": -1.35}, "mean_basin_volumes_Å3": {"Ca": 14.7, "Mg": 8.7, "In": 38.7}}, "ground_state": {"method": "r²SCAN", "program": "our DFT code", "energy_above_hull_meV_per_atom": 70, "magnetic_order": "none"}, "run_times": {"this_property": ["Our DFT code, r²SCAN single point with Bader charges (4 atoms, 13×13×13 k-mesh): 7 s on 4 vCPUs (AMD EPYC)."]}}